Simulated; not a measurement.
{"formula": "Fe2ScOsO8", "space_group": "Cmmm", "property": "Bader charges", "method": {"name": "r²SCAN+U (U = 2.5 eV on Fe), with Bader's analysis of the density", "program": "our DFT code", "known_error": "In our tests on over 100 crystals, our DFT code's and VASP's mean charges of an element differed by 0.01 e in the median, and by about 0.3 e at most, in perchlorates, where our DFT code's match a calculation with all the electrons."}, "notes": ["Sites are numbered by element in the order of the structure's list, and are given only where an element's atoms differ by 0.05 e or more.", "A Bader charge is not an oxidation state: in a salt it's usually smaller, and in an alloy it also counts how the atoms share the space.", "Our own script averages the atoms' charges, and gives any maximum of the density on a bond between two like atoms of a non-metal or metalloid to those atoms.", "The values leave out spin–orbit coupling.", "The remaining notes are on the crystal's structure and ground state.", "The magnetic orders were compared without spin–orbit coupling, which is strong on Os, and can change which is lowest.", "r²SCAN+U can choose the wrong magnetic order, or give one to a crystal that really has none."], "caution": "The crystal's structure or ground state is in some doubt; see the notes after the results.", "structure": {"cell": {"a": 6.52, "b": 6.558, "c": 6.152}, "sites": [["Fe", "4k", 0, 0, 0.2391], ["Sc", "2b", 0.5, 0, 0], ["Os", "2c", 0.5, 0, 0.5], ["O", "4g", 0.1908, 0, 0], ["O", "4h", 0.2154, 0, 0.5], ["O", "8n", 0, 0.3029, 0.2745]], "relaxed_in": "r²SCAN+U (U = 2.5 eV on Fe)", "starting_structure": "a calculated one, made by putting other elements into a structure from the Materials Project or the Crystallography Open Database and relaxing it with the learned potential PET-OMat"}, "values": {"mean_charges_e": {"Fe": 1.96, "Sc": 2.13, "Os": 2.76, "O": -1.1}, "charges_of_unlike_sites_e": {"O1": -1.21, "O2": -1.03, "O3": -1.08}, "mean_basin_volumes_Å3": {"Fe": 7.7, "Sc": 8.3, "Os": 9.4, "O": 12.3}}, "ground_state": {"method": "r²SCAN+U", "program": "our DFT code", "energy_above_hull_meV_per_atom": 63, "magnetic_order": "antiferromagnetic"}, "notes_on_the_results": {"notes": ["The remaining notes are on the crystal's structure and ground state.", "The crystal has moments on Os, which has no U, and in our tests on such compounds the gap in r²SCAN+U was typically a third of HSE06's."]}, "run_times": {"this_property": ["Our DFT code, r²SCAN+U single point with Bader charges (24 atoms, 392 k-points, spin-polarised): 55 s on 16 vCPUs (Intel Xeon)."]}}